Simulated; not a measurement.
{"formula": "NbFeSb", "space_group": "F-43m", "property": "the elastic constants, and the bulk, shear and Young's moduli", "method": {"name": "small strains, starting from the crystal as relaxed in revPBE+D3", "program": "our DFT code", "run_in": "revPBE+D3", "as_run": ["Our DFT code strained the relaxed crystal, in revPBE+D3."], "in_general": "The cell is strained slightly along each independent direction, its atoms are relaxed, and the elastic constants are read from the stresses, in the ground state's own method and magnetic order. The moduli are Hill's means for a dense polycrystal at 0 K. They say how a perfect crystal gives at first, and nothing of when it yields or breaks. Our DFT code, VASP or ABINIT gives the forces and stresses, and our own scripts fit the constants to them. Outside our DFT code they also relax the atoms, and they correct VASP's stress for its cutoff."}, "notes": ["Our DFT code strained the relaxed crystal, in revPBE+D3."], "structure": {"cell": {"a": 5.866}, "sites": [["Nb", "4a", 0, 0, 0], ["Fe", "4c", 0.25, 0.25, 0.25], ["Sb", "4b", 0.5, 0.5, 0.5]], "relaxed_in": "revPBE+D3", "starting_structure": "a calculated one from the Materials Project"}, "values": {"bulk_modulus_in_GPa": 186, "shear_modulus_in_GPa": 93, "Young's_modulus_in_GPa": 239}, "notes_on_the_results": {"notes": ["Elastic constants in GPa (atoms relaxed under strains of about 1%): C₁₁ = 352, C₁₂ = 104, C₄₄ = 76.2.", "A polycrystal, by Hill's mean: bulk modulus 186 GPa, shear modulus 92.8 GPa, Young's modulus 239 GPa, Poisson's ratio 0.29."]}, "run_times": {"this_calculation": ["Our DFT code, revPBE+D3 relaxation in a fixed cell for the elastic constants, 2 runs (3 atoms, 1,024 k-points, 3 steps): 9 s each on 4 vCPUs (AMD EPYC)."]}}